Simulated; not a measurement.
{"formula": "In(O2)F4", "space_group": "C2/m", "property": "Bader charges", "method": {"name": "r²SCAN+rVV10, with Bader's analysis of the density", "program": "our DFT code", "known_error": "In our tests on over 100 crystals, our DFT code's and VASP's mean charges of an element differed by 0.01 e in the median, and by about 0.3 e at most, in perchlorates, where our DFT code's match a calculation with all the electrons."}, "notes": ["A Bader charge is not an oxidation state: in a salt it's usually smaller, and in an alloy it also counts how the atoms share the space.", "Our own script averages the atoms' charges, and gives any maximum of the density on a bond between two like atoms of a non-metal or metalloid to those atoms.", "The remaining notes are on the crystal's structure and ground state.", "r²SCAN+rVV10 can choose the wrong magnetic order, or give one to a crystal that really has none."], "caution": "The crystal's structure or ground state is in some doubt; see the notes after the results.", "values": {"mean_charges_e": {"In": 2.23, "O": 0.27, "F": -0.69}, "mean_basin_volumes_Å3": {"In": 10.9, "O": 10.6, "F": 12.6}}, "structure": {"cell": {"a": 5.19, "b": 5.147, "c": 6.325, "beta": 96.58}, "sites": [["In", "2a", 0, 0, 0], ["O", "4h", 0, 0.3892, 0.5], ["F", "8j", 0.2184, 0.252, 0.8072]], "relaxed_in": "r²SCAN+rVV10", "starting_structure": "a calculated one from the Alexandria database"}, "ground_state": {"method": "r²SCAN+rVV10", "program": "our DFT code", "energy_above_hull_meV_per_atom": 38, "magnetic_order": "antiferromagnetic"}, "notes_on_the_results": {"notes": ["The remaining notes are on the crystal's structure and ground state.", "The crystal's relaxation began in space group P-1 with 7 atoms in the primitive cell, and ended within 0.03 Å of the higher symmetry of space group C2/m.", "Where a spin is spread over several atoms, as here, the gap in r²SCAN+rVV10 was typically about half of HSE06's in our tests."]}, "run_times": {"this_property": ["Our DFT code, r²SCAN+rVV10 single point with Bader charges (14 atoms, 240 k-points, spin-polarised): 35 s on 16 vCPUs (AMD EPYC)."]}}